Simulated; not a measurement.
{"formula": "MgIr2O6", "space_group": "P4_2/mnm", "property": "effective masses", "method": {"name": "HSE06 without spin–orbit coupling or phonons, as the bare bands' conductivity masses, averaged over each edge's carriers at 300 K", "program": "dft", "known_error": "We have no test on magnets, and in our tests on 15 crystals without moments and with gaps over 1 eV, HSE06's electron masses were typically 10% from the measured ones, while holes' are less sure."}, "notes": ["Spin–orbit coupling on its heavy atoms can change the masses markedly.", "The remaining notes are on the crystal's structure and ground state.", "Without a U, r²SCAN can turn an insulating oxide or halide with moments into a metal.", "The magnetic orders were compared without spin–orbit coupling, which is strong on Ir, and can change which is lowest.", "r²SCAN can give a metal moments that are too large, or that the real one lacks, and can choose the wrong order."], "caution": "Some of these results are doubtful; see the notes after them.", "values": {"electron_mass_mₑ": 1.6, "electron_mass_in_the_lightest_direction_mₑ": 1.0, "electron_mass_in_the_heaviest_direction_mₑ": "over 50", "electron_density_of_states_mass_mₑ": 4.0, "effective_density_of_conduction_states_at_300_K_per_cm3": 2e+20, "hole_mass_mₑ": 2.8, "hole_mass_in_the_lightest_direction_mₑ": 2.0, "hole_mass_in_the_heaviest_direction_mₑ": 13, "hole_density_of_states_mass_mₑ": 3.7, "effective_density_of_valence_states_at_300_K_per_cm3": 1.8e+20}, "structure": {"cell": {"a": 4.519, "c": 9.289}, "sites": [["Mg", "2a", 0, 0, 0], ["Ir", "4e", 0, 0, 0.3318], ["O", "4f", 0.3137, 0.3137, 0], ["O", "8j", 0.3008, 0.3008, 0.3306]], "relaxed_in": "r²SCAN", "starting_structure": "a guess, made by putting other elements into another crystal's structure, and relaxing or resizing it with learned potentials"}, "ground_state": {"method": "r²SCAN", "program": "dft", "energy_above_hull_meV_per_atom": 0, "magnetic_order": "antiferromagnetic"}, "notes_on_the_results": {"notes": ["Electrons at 300 K, from the DFT code's levels in HSE06, without spin–orbit coupling, which isn't set up here for magnets. The sums are on a k-mesh of 3,456 points, which is filled where there are carriers. HSE06's levels were found at 80 distinct points, and give a gap of 1.00 eV. The electrons lie in one valley at A. The valley that holds the edge is spread out in k, with states within 26 meV of the edge up to 0.34 Å⁻¹ from it.", "Over all their valleys, the conductivity mass is 1.05 mₑ in the ab plane and 120 along c, with a harmonic mean of 1.57. The density-of-states mass is 4.04 mₑ, and so the complexity factor is 4.1, which is that mass over the conductivity mass's harmonic mean in all three directions, both unrounded, to the power 3/2. Somewhere among the calculated states within 0.1 eV of the edge, the band meets the next of its spin.", "A mass over 50 mₑ is only rough.", "In these bands the largest site moment is 0.74 μB, against r²SCAN's 0.38 μB. The masses are averaged over any magnetic domains, with the moments held in their order, which a real crystal may have lost at 300 K.", "Holes at 300 K, from the DFT code's levels in HSE06, without spin–orbit coupling, which isn't set up here for magnets. The sums are on a k-mesh of 2,048 points, which is filled where there are carriers. HSE06's levels were found at 161 distinct points, and give a gap of 1.00 eV. The holes lie in one valley at A.", "Over all their valleys, the conductivity mass is 1.99 mₑ in the ab plane and 13.0 along c, with a harmonic mean of 2.78. The density-of-states mass is 3.75 mₑ, and so the complexity factor is 1.6, which is that mass over the conductivity mass's harmonic mean in all three directions, both unrounded, to the power 3/2. Somewhere among the calculated states within 0.1 eV of the edge, the band meets the next of its spin.", "HSE06 can hold up moments and open a false gap in a compound of a 4d or 5d metal that is really a metal, as many ruthenates and molybdates are.", "The remaining notes are on the crystal's structure and ground state.", "Spin–orbit coupling takes the ground state's density of states at the Fermi level from 0.22 to 0.16 per eV per atom.", "By the formula's charges, its Ir has four 5d electrons, and in an octahedron spin–orbit coupling usually leaves such an ion with no moment (J = 0). So the real crystal may well have no moments on Ir, and no order of them. In our tests K₂OsBr₆ and Ba₂YIrO₆ kept their moments even with the coupling, though both are really non-magnetic (Warzanowski et al., doi:10.1103/PhysRevB.108.125120, 2023; and Hammerath et al., arXiv:1707.06027, 2017).", "Spin–orbit coupling takes the ground state's largest spin moment from 0.38 to 0.14 μB."]}, "run_times": {"this_property": ["HSE06 single point with band energies, 41 runs (18 atoms, 72 k-points, spin-polarised): from 78 s to 2.5 min (both of those: bands at 7 k-points) on 16 vCPUs (AMD EPYC), summing to 70 min."]}}